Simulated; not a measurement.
{"formula": "CaAu2", "space_group": "Imma", "property": "Bader charges", "method": {"name": "r²SCAN, with Bader's analysis of the density", "program": "our DFT code", "known_error": "In our tests on over 100 crystals, our DFT code's and VASP's mean charges of an element differed by 0.01 e in the median, and by about 0.3 e at most, in perchlorates, where our DFT code's match a calculation with all the electrons."}, "notes": ["A Bader charge is not an oxidation state: in a salt it's usually smaller, and in an alloy it also counts how the atoms share the space.", "Our own script averages the atoms' charges, and gives any maximum of the density on a bond between two like atoms of a non-metal or metalloid to those atoms.", "Electrons between the atoms, as in an electride, count as an atom's unless the density has a maximum there.", "The values leave out spin–orbit coupling."], "caution": "The crystal's structure or ground state is in some doubt; see the notes after the results.", "values": {"mean_charges_e": {"Ca": 1.47, "Au": -0.73}, "mean_basin_volumes_Å3": {"Ca": 13.9, "Au": 26.6}}, "structure": {"cell": {"a": 4.631, "b": 7.093, "c": 8.18}, "sites": [["Ca", "4e", 0, 0.25, 0.0404], ["Au", "8h", 0, 0.0397, 0.6621]], "relaxed_in": "r²SCAN", "starting_structure": "a measured one from the Crystallography Open Database"}, "ground_state": {"method": "r²SCAN", "program": "our DFT code", "energy_above_hull_meV_per_atom": 0, "magnetic_order": "none"}, "notes_on_the_results": {"notes": ["The remaining notes are on the crystal's structure and ground state.", "Learned potentials relaxed some other structures of this formula and put them higher, and DFT didn't calculate them, so one may still be lower."]}, "run_times": {"this_property": ["Our DFT code, r²SCAN single point with Bader charges (6 atoms, 648 k-points): 9 s on 4 vCPUs (AMD EPYC)."]}}